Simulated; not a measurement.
{"formula": "Ba5AgAu", "space_group": "P2_1/m", "property": "plasma frequency and Fermi velocity", "method": {"name": "r²SCAN", "program": "The DFT code and BoltzTraP2 26.3.1", "known_error": "In our tests on 28 metals, its plasma frequencies missed the measured ones by 13% in the median and were mostly too high, most of all in the magnets Fe and FeSn, at 1.7 and 2.6 times the measured."}, "notes": ["BoltzTraP2 interpolated the bands from 1700 irreducible k-points. The sums over the Fermi surface are at 300 K, without spin–orbit coupling. The plasma frequency is Drude's, unscreened. All electrons are taken to have one mean free path λ, which isn't calculated. Correlations that make electrons heavier are left out.", "These are the figures of the magnetic order that is given, and can change much with that order.", "The remaining notes are on the crystal's structure and ground state.", "r²SCAN can give a metal moments that are too large, or that the real one lacks, and can choose the wrong order."], "caution": "The crystal's structure or ground state is in some doubt; see the notes after the results.", "structure": {"cell": {"a": 9.465, "b": 4.77, "c": 15.046, "beta": 93.35}, "sites": [["Ba", "2e", 0.061, 0.25, 0.1743], ["Ba", "2e", 0.3558, 0.25, 0.7759], ["Ba", "2e", 0.3629, 0.25, 0.3775], ["Ba", "2e", 0.6832, 0.25, 0.9856], ["Ba", "2e", 0.8601, 0.25, 0.4245], ["Ag", "2e", 0.9177, 0.25, 0.6554], ["Au", "2e", 0.4269, 0.25, 0.1489]], "relaxed_in": "r²SCAN", "starting_structure": "a calculated one from the Alexandria database"}, "values": {"plasma_frequency_eV": 1.39, "rms_fermi_velocity_1e5_m_per_s": 2.03, "resistivity_times_mean_free_path_1e-16_ohm_m2": 54.6, "lowest_plasma_frequency_eV": 1.29, "highest_plasma_frequency_eV": 1.5, "resistivity_times_mean_free_path_along_best_axis_1e-16_ohm_m2": 46.6, "resistivity_times_mean_free_path_along_worst_axis_1e-16_ohm_m2": 62.4, "spin_polarisation_of_current_percent": 3}, "ground_state": {"method": "r²SCAN", "program": "dft", "energy_above_hull_meV_per_atom": 32, "magnetic_order": "ferromagnetic", "kind_of_order_is_decided_in_this_method": false}, "notes_on_the_results": {"notes": ["The plasma frequency is 1.50 eV along b, 1.39 at 3° from the normal to the bc plane and 1.29 at 3° from c, with a root mean square of 1.39.", "The resistivity times λ is 46.6 × 10⁻¹⁶ Ω m² along b, 57.3 at 5° from a and 62.4 at 5° from the normal to the ab plane, with a harmonic mean of 54.6.", "The mean plasma frequency is 1.00 eV for the majority spin and 0.97 eV for the minority spin, which add in squares. In these sums the two spins have 0.42 and 0.45 states per eV and atom, with root-mean-square velocities of 2.09 and 1.96 × 10⁵ m/s. With one relaxation time, the current's spin polarisation is 3%, in favour of the majority spin.", "The remaining notes are on the crystal's structure and ground state.", "The magnetic order is undecided, since no order with opposed spins was tried."]}, "run_times": {"this_property": ["r²SCAN single point with band energies, 13 runs (14 atoms, 144 k-points, spin-polarised): from 86 s (bands at 39 k-points) to 3.4 min (bands at 320 k-points) on 16 vCPUs, summing to 38 min.", "BoltzTraP2, band interpolation and Boltzmann transport, 5 runs (14 atoms): from 3 s (20 bands, 39 irreducible k-points) to 18 s (22 bands, 1,700 irreducible k-points) on 4 vCPUs (Intel Xeon), summing to 32 s.", "Together these used 10 vCPU-hours."]}}